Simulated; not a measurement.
{"material": "amorphous SiO₂/largely crystalline HfO₂ with an oxide layer of 50% Mg and 50% Nb, at 10.9×10¹⁴ cations/cm²", "family": "thinner and thicker dipole layers between amorphous silica and largely crystalline hafnia", "design": {"dopant": "Mg", "codopant": "Nb", "share": 50, "cations": 12}, "added_cations_1e14_per_cm2": {"Mg": 5.44, "Nb": 5.44}, "method": "Learned potentials made this structure. NEP89 quenched the two films, and PET-MAD relaxed them, and then, with every mass set to 25 u, melted the middle of the stack at 5000 K, held it at 3200 K for 4.5 ps, cooled it to 1400 K in 9 ps and then to 100 K, and relaxed it. r²SCAN at 500 eV (PAW, Γ point, dipole correction) then relaxed it for up to 12 steps, towards 0.12 eV/Å. Atoms tagged 0 stayed where the potentials put them, and those tagged 2 moved as one body. The undoped stacks' and crystalline oxides' values were calculated beforehand in the DFT code, with the same PAW files. A threshold shift is the vacuum step of a blank, which is the same stack with a layer of HfO₂, less this stack's. The blank's layer has as many cations as this one. What HSE06 adds to the blank is taken from a blank with eight. No cell was tested for whether bonds still join the silica to the hafnia.", "check_against_measurements": "At this dose the method failed its check. With La, Al and Y, mean shifts from the blank were 0.37 V off, where predicting no shift gives 0.29, though the three came out in the measured order. From the stack with no layer, which wasn't the check's zero, they were 0.20 V off. The measured values were interpolated or scaled from other doses, and the other elements and quantities are unchecked at this one. Measured with Mg alone, in other stacks: −0.2 V (Ritzenthaler et al., ICICDT 2015) and −0.5 V (Sato et al., VLSI Symposium 2008), both at unknown doses. No measured shift was compared for Nb.", "limits": "There is no silicon channel, gate metal or fixed charge, and the layer was put at the interface by hand. The potentials have no explicit long-range electrostatics. PET-MAD's energies favour large dipoles more than r²SCAN's do, so it probably exaggerates differences between layers. The slab's free faces can set its gap. The melt's height is fixed by an assumed volume for each oxide, which the added thickness mostly repeats.", "note": "This is one small glass. Its step scatters from glass to glass by 0.6 to 1.2 V, depending on the layer, so only the mean of many is a prediction. A state's shares are as the DFT code divides it among the atoms, and another division would give other shares.", "zero_of_the_shifts": "The blank only adds HfO₂ to HfO₂, which should shift nothing, yet its vacuum step lies 0.41 ± 0.05 V from that of the stack with no layer, for an unknown cause. So the zero of these shifts is unsure by about that much, and those from the blank were mostly more negative than the measured ones. This layer's mean shift is negative from the blank and positive from the stack with no layer, so the calculation doesn't show which way it moves a threshold.", "threshold_shift_of_all_cells_V": {"mean": -0.16, "standard_error": 0.075, "cells": 128, "mean_from_the_stack_with_no_layer": 0.25}, "r2SCAN": {"vacuum_step_hafnia_less_silica_eV": -3.05, "slab_gap_eV": 2.049, "highest_filled_state_shares": {"O": 0.95, "Si": 0.04, "Hf": 0.0, "Nb": 0.0, "Mg": 0.01}, "lowest_empty_state_shares": {"O": 0.32, "Si": 0.01, "Hf": 0.03, "Nb": 0.63, "Mg": 0.01}, "threshold_shift_V": 0.98, "largest_force_left_eV_per_angstrom": 0.083, "dopants": {"Mg": {"effective_coordination_number": 4.0, "oxygen_bond_angstrom": 2.011, "share_of_its_oxygens_on_Si": 0.43, "share_of_its_oxygens_on_Hf": 0.29}, "Nb": {"effective_coordination_number": 4.72, "oxygen_bond_angstrom": 1.929, "share_of_its_oxygens_on_Si": 0.04, "share_of_its_oxygens_on_Hf": 0.71}}, "Si_O_Si_bridges": 44, "oxygens_on_one_Si": 8, "O_O_bonds": 0}, "structure_from_the_learned_potentials": {"cell_angstrom": [10.5, 10.5, 30.0], "elements": "O O O Si O O Si Si O O O O O O Si O O Si Si O O O Si O O Si Si Si Si O O O Si Si O O O O O O O O O Si O Si O O O O O O Si Si Si O Si O Si O Si O O Si O Si Si O O O O O O O Hf Hf O O O Hf O O O Hf O Hf Hf O O O O Hf O Hf O O Hf O Hf O Hf O O Hf O Hf O O O O O O Hf O O O O Hf Hf Hf O O O O O Hf O Hf O O O Hf Hf Hf O O Hf O Hf O O O O O O O Nb O O O Nb O O Mg O O O O O Nb O Mg Nb O O Mg Nb Nb O O O Mg O Mg O O Mg", "tags": "010101000100110001111001111100000010100001110011001100111000000011110011212111122111122221111111211112222122122221112211222111121211211221221121111111111111111111111111111111111", "positions_angstrom": [[1.491, 1.993, 8.696], [2.372, 4.11, 10.17], [9.067, 2.102, 5.19], [1.418, 8.231, 13.247], [9.126, 8.83, 7.348], [3.374, 5.869, 11.983], [10.117, 4.784, 8.072], [3.852, 3.66, 6.359], [1.049, 8.034, 7.414], [5.743, 8.671, 9.323], [8.272, 7.332, 5.347], [5.706, 0.946, 7.917], [7.041, 2.156, 9.757], [0.394, 10.122, 8.843], [5.2, 6.271, 6.974], [8.322, 10.027, 5.152], [3.523, 3.583, 7.919], [0.772, 0.926, 9.675], [2.455, 4.562, 11.708], [0.885, 4.98, 12.02], [8.126, 8.392, 11.805], [2.605, 4.09, 5.447], [10.39, 8.672, 8.35], [1.608, 0.447, 11.044], [8.96, 6.122, 11.509], [9.481, 2.073, 11.8], [6.986, 1.125, 11.033], [9.975, 4.861, 11.249], [1.323, 4.971, 5.821], [8.034, 4.657, 5.544], [4.728, 7.453, 5.968], [4.507, 6.543, 8.421], [7.152, 0.854, 8.668], [3.943, 8.838, 6.264], [3.378, 7.895, 10.278], [4.949, 4.838, 6.269], [10.122, 4.74, 9.655], [9.481, 3.463, 7.368], [6.614, 1.457, 5.471], [8.233, 0.871, 7.449], [0.058, 4.29, 5.082], [7.502, 10.39, 9.961], [3.042, 3.455, 12.734], [4.347, 8.057, 8.991], [1.112, 4.947, 7.449], [1.286, 8.006, 5.802], [9.947, 1.632, 10.312], [3.808, 1.966, 10.071], [4.82, 10.1, 5.837], [6.773, 6.34, 7.235], [9.147, 3.637, 11.865], [9.913, 7.899, 9.709], [9.26, 3.594, 5.751], [5.319, 1.043, 6.327], [2.862, 2.871, 9.205], [0.318, 7.747, 12.155], [1.315, 0.588, 12.634], [9.29, 6.03, 7.432], [9.034, 8.709, 5.723], [0.013, 8.662, 5.074], [8.076, 6.075, 6.351], [2.578, 8.879, 5.413], [1.52, 6.485, 5.324], [8.101, 0.973, 5.826], [5.631, 1.983, 19.124], [3.84, 7.398, 11.738], [9.47, 7.701, 11.257], [0.898, 9.767, 13.468], [3.565, 8.89, 7.843], [4.25, 2.17, 5.931], [0.243, 1.745, 19.151], [8.097, 1.351, 12.183], [6.806, 5.411, 24.22], [5.164, 3.747, 20.865], [4.094, 5.648, 24.32], [4.435, 9.044, 20.703], [8.153, 2.942, 18.624], [8.046, 7.759, 19.764], [5.924, 0.663, 16.869], [4.21, 1.745, 24.359], [8.118, 0.296, 24.362], [5.721, 9.24, 18.99], [7.292, 6.04, 17.002], [9.195, 9.202, 20.494], [5.086, 5.191, 18.857], [6.875, 7.338, 23.534], [1.312, 3.604, 22.751], [5.172, 7.361, 24.753], [10.391, 3.528, 24.339], [0.399, 10.217, 21.017], [2.288, 5.384, 18.995], [9.136, 5.88, 20.464], [7.434, 5.482, 19.458], [9.04, 2.212, 20.343], [8.244, 1.253, 22.0], [8.806, 0.699, 17.048], [9.468, 9.119, 24.155], [2.404, 6.669, 21.23], [3.892, 5.418, 20.507], [10.168, 4.025, 20.154], [4.222, 1.96, 20.56], [7.934, 8.097, 24.926], [8.221, 6.221, 22.389], [9.084, 5.148, 23.914], [5.601, 1.995, 22.926], [1.582, 0.194, 19.388], [2.624, 2.155, 23.278], [4.804, 5.435, 22.505], [1.762, 7.433, 17.378], [2.24, 5.061, 23.757], [2.888, 0.037, 24.519], [8.393, 9.052, 22.445], [6.296, 3.917, 22.772], [2.624, 0.846, 21.013], [3.161, 9.268, 22.268], [7.587, 3.588, 21.098], [10.167, 6.808, 24.4], [4.083, 8.975, 23.989], [8.395, 7.276, 15.875], [3.17, 7.489, 16.012], [4.541, 3.696, 24.834], [5.402, 0.056, 24.48], [7.929, 3.335, 23.818], [5.31, 0.326, 21.13], [10.439, 7.462, 20.891], [6.23, 7.1, 18.549], [2.536, 3.705, 21.003], [9.295, 1.84, 23.696], [10.349, 6.237, 18.594], [0.116, 0.39, 24.307], [5.024, 7.164, 20.331], [1.398, 3.481, 19.201], [6.738, 0.155, 22.854], [1.436, 7.294, 19.478], [5.987, 3.636, 17.161], [2.787, 7.388, 24.215], [1.597, 0.259, 22.786], [8.176, 0.274, 19.593], [1.203, 6.866, 23.008], [5.708, 8.809, 22.586], [0.142, 2.039, 22.123], [10.48, 5.202, 22.343], [0.745, 8.835, 23.122], [2.999, 2.097, 18.833], [8.156, 3.544, 15.441], [0.548, 0.939, 15.5], [2.441, 0.601, 15.416], [0.521, 3.804, 17.324], [2.504, 5.365, 15.898], [5.292, 4.387, 14.576], [6.975, 10.288, 17.998], [2.946, 8.359, 12.698], [5.424, 7.561, 12.052], [3.398, 3.916, 14.643], [5.67, 0.559, 11.736], [10.489, 9.322, 18.656], [1.597, 7.438, 14.607], [1.784, 0.032, 17.319], [9.79, 8.79, 15.749], [6.48, 3.811, 19.193], [2.71, 0.956, 13.414], [7.149, 6.795, 12.564], [0.843, 5.643, 16.889], [3.38, 2.156, 15.819], [7.398, 6.419, 14.439], [4.662, 2.123, 17.348], [6.721, 4.615, 15.679], [10.32, 10.155, 16.822], [2.733, 8.938, 19.548], [7.447, 8.644, 17.158], [3.344, 9.483, 15.519], [3.979, 1.65, 11.902], [4.804, 7.289, 17.066], [9.183, 2.725, 16.909], [0.163, 1.702, 12.836], [9.935, 5.981, 15.804], [6.364, 9.064, 11.032]]}, "structure_after_r2SCAN": {"cell_angstrom": [10.5, 10.5, 30.0], "elements": "O O O Si O O Si Si O O O O O O Si O O Si Si O O O Si O O Si Si Si Si O O O Si Si O O O O O O O O O Si O Si O O O O O O Si Si Si O Si O Si O Si O O Si O Si Si O O O O O O O Hf Hf O O O Hf O O O Hf O Hf Hf O O O O Hf O Hf O O Hf O Hf O Hf O O Hf O Hf O O O O O O Hf O O O O Hf Hf Hf O O O O O Hf O Hf O O O Hf Hf Hf O O Hf O Hf O O O O O O O Nb O O O Nb O O Mg O O O O O Nb O Mg Nb O O Mg Nb Nb O O O Mg O Mg O O Mg", "tags": "010101000100110001111001111100000010100001110011001100111000000011110011212111122111122221111111211112222122122221112211222111121211211221221121111111111111111111111111111111111", "positions_angstrom": [[1.491, 1.993, 8.696], [2.378, 4.12, 10.15], [9.067, 2.102, 5.19], [1.454, 8.24, 13.209], [9.126, 8.83, 7.348], [3.386, 5.876, 11.981], [10.117, 4.784, 8.072], [3.852, 3.66, 6.359], [1.049, 8.034, 7.414], [5.753, 8.666, 9.318], [8.272, 7.332, 5.347], [5.706, 0.946, 7.917], [7.038, 2.156, 9.762], [0.358, 10.133, 8.831], [5.2, 6.271, 6.974], [8.322, 10.027, 5.152], [3.523, 3.583, 7.919], [0.757, 0.928, 9.655], [2.467, 4.57, 11.683], [0.903, 4.983, 12.019], [8.153, 8.389, 11.8], [2.605, 4.09, 5.447], [10.39, 8.672, 8.35], [1.581, 0.407, 11.013], [8.998, 6.129, 11.517], [9.492, 2.084, 11.791], [7.007, 1.121, 11.029], [9.996, 4.857, 11.248], [1.323, 4.971, 5.821], [8.034, 4.657, 5.544], [4.728, 7.453, 5.968], [4.507, 6.543, 8.421], [7.152, 0.854, 8.668], [3.943, 8.838, 6.264], [3.393, 7.909, 10.276], [4.949, 4.838, 6.269], [10.122, 4.726, 9.66], [9.481, 3.463, 7.368], [6.614, 1.457, 5.471], [8.233, 0.871, 7.449], [0.058, 4.29, 5.082], [7.521, 10.388, 9.961], [3.055, 3.457, 12.698], [4.355, 8.06, 8.978], [1.112, 4.947, 7.449], [1.286, 8.006, 5.802], [9.95, 1.66, 10.302], [3.788, 1.958, 10.07], [4.82, 10.1, 5.837], [6.773, 6.34, 7.235], [9.16, 3.648, 11.886], [9.931, 7.878, 9.697], [9.26, 3.594, 5.751], [5.319, 1.043, 6.327], [2.858, 2.868, 9.193], [0.352, 7.779, 12.12], [1.326, 0.587, 12.593], [9.29, 6.03, 7.432], [9.034, 8.709, 5.723], [0.013, 8.662, 5.074], [8.076, 6.075, 6.351], [2.578, 8.879, 5.413], [1.52, 6.485, 5.324], [8.101, 0.973, 5.826], [5.593, 1.975, 19.037], [3.865, 7.397, 11.721], [9.497, 7.707, 11.24], [0.947, 9.777, 13.474], [3.565, 8.89, 7.843], [4.25, 2.17, 5.931], [0.2, 1.73, 19.001], [8.117, 1.35, 12.179], [6.742, 5.408, 24.096], [5.128, 3.753, 20.746], [4.03, 5.645, 24.196], [4.404, 9.016, 20.584], [8.142, 2.918, 18.517], [8.044, 7.731, 19.611], [5.9, 0.624, 16.777], [4.147, 1.743, 24.235], [8.054, 0.294, 24.238], [5.716, 9.206, 18.908], [7.317, 5.993, 16.919], [9.167, 9.163, 20.38], [5.04, 5.169, 18.717], [6.812, 7.336, 23.409], [1.248, 3.601, 22.626], [5.108, 7.358, 24.628], [10.328, 3.526, 24.215], [0.33, 10.246, 20.91], [2.258, 5.372, 18.866], [9.119, 5.839, 20.346], [7.389, 5.459, 19.383], [9.004, 2.171, 20.229], [8.18, 1.241, 21.888], [8.781, 0.639, 16.967], [9.404, 9.116, 24.031], [2.359, 6.668, 21.105], [3.847, 5.408, 20.367], [10.146, 3.994, 20.037], [4.184, 1.959, 20.469], [7.87, 8.094, 24.802], [8.157, 6.218, 22.264], [9.02, 5.145, 23.789], [5.537, 1.992, 22.802], [1.549, 0.194, 19.283], [2.561, 2.152, 23.153], [4.74, 5.432, 22.381], [1.776, 7.418, 17.282], [2.176, 5.058, 23.632], [2.825, 0.035, 24.395], [8.329, 9.049, 22.32], [6.232, 3.914, 22.647], [2.565, 0.864, 20.911], [3.108, 9.28, 22.147], [7.556, 3.554, 20.988], [10.103, 6.805, 24.275], [4.02, 8.972, 23.865], [8.39, 7.228, 15.781], [3.184, 7.496, 15.919], [4.477, 3.693, 24.71], [5.338, 0.053, 24.355], [7.865, 3.332, 23.694], [5.254, 0.313, 21.02], [10.398, 7.443, 20.801], [6.217, 7.073, 18.44], [2.491, 3.705, 20.894], [9.231, 1.837, 23.572], [10.334, 6.214, 18.491], [0.052, 0.388, 24.182], [4.996, 7.135, 20.221], [1.371, 3.47, 19.084], [6.674, 0.152, 22.729], [1.391, 7.307, 19.361], [6.019, 3.612, 17.082], [2.723, 7.386, 24.091], [1.534, 0.256, 22.662], [8.147, 0.232, 19.488], [1.14, 6.863, 22.884], [5.645, 8.807, 22.462], [0.07, 2.051, 22.001], [10.41, 5.193, 22.216], [0.682, 8.832, 22.998], [2.964, 2.086, 18.742], [8.199, 3.478, 15.37], [0.524, 0.947, 15.461], [2.434, 0.595, 15.345], [0.536, 3.794, 17.207], [2.54, 5.354, 15.812], [5.342, 4.262, 14.499], [6.964, 10.245, 17.881], [2.992, 8.364, 12.697], [5.452, 7.542, 12.028], [3.426, 3.908, 14.585], [5.691, 0.566, 11.739], [10.499, 9.264, 18.572], [1.602, 7.416, 14.555], [1.776, -0.009, 17.23], [9.793, 8.743, 15.666], [6.455, 3.796, 19.067], [2.718, 0.972, 13.364], [7.181, 6.747, 12.472], [0.872, 5.628, 16.775], [3.375, 2.14, 15.76], [7.414, 6.328, 14.356], [4.679, 2.11, 17.247], [6.778, 4.563, 15.562], [10.309, 10.12, 16.722], [2.698, 8.943, 19.455], [7.423, 8.611, 17.026], [3.358, 9.499, 15.455], [4.019, 1.68, 11.893], [4.83, 7.277, 16.951], [9.225, 2.667, 16.835], [0.183, 1.702, 12.813], [9.944, 5.953, 15.707], [6.388, 9.06, 11.016]]}, "run_times": ["melt and quench of 2 cells with the learned potential PET-MAD, 64 runs (177 atoms): 2,523 to 6,088 s each on 4 vCPUs (AMD EPYC, Intel Xeon).", "r²SCAN relaxation, 128 runs (177 atoms): 108 to 919 s each on 16 vCPUs (AMD EPYC, Intel Xeon).", "HSE06 single point, 4 runs (177 atoms): 481 to 632 s each on 16 vCPUs (AMD EPYC)."]}